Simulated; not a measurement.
{"formula": "SrHgO2", "space_group": "R-3m", "property": "effective masses", "method": {"name": "r²SCAN without spin–orbit coupling or phonons, as the bare bands' conductivity masses, averaged over each edge's carriers at 300 K", "program": "The DFT code and BoltzTraP2 26.3.1", "known_error": "In our tests against HSE06 with spin–orbit coupling, r²SCAN's mean masses were 8% off for the electrons of 12 semiconductors and 13% off for the holes of nine, which were mostly too light."}, "notes": ["A carrier's mass is the harmonic mean over directions.", "The distance to the next band is the least at one k-point, among the states within 0.1 eV of the edge.", "Spin–orbit coupling on its heavy atoms can change the masses markedly.", "Coordinates of k are in the reciprocal axes of the conventional cell.", "The remaining notes are on the crystal's structure and ground state.", "A measured crystal that otherwise matches it is reported with a distortion to a lower symmetry, which the calculated one lacks.", "The gap in r²SCAN is typically 20 to 30% too narrow, by our tests."], "structure": {"cell": {"a": 3.833, "c": 19.06}, "sites": [["Sr", "3a", 0, 0, 0], ["Hg", "3b", 0, 0, 0.5], ["O", "6c", 0, 0, 0.3969]], "relaxed_in": "r²SCAN", "starting_structure": "a calculated one from the Materials Project"}, "values": {"electron_mass_mₑ": 0.62, "electron_masses_by_direction_mₑ": {"in the ab plane": 0.96, "along c": 0.36}, "electron_density_of_states_mass_mₑ": 0.67, "effective_density_of_conduction_states_at_300_K_per_cm3": 1.4e+19, "conduction_bottom_at": "Γ", "distance_to_the_next_conduction_band_eV": 3.62, "hole_mass_mₑ": 1.7, "hole_masses_by_direction_mₑ": {"in the ab plane": 2.8, "along c": 0.91}, "hole_density_of_states_mass_mₑ": 3.4, "effective_density_of_valence_states_at_300_K_per_cm3": 1.6e+20, "valence_top_at": "zone-boundary point k = (0, 0, 1.5)", "distance_to_the_next_valence_band_eV": 0.0}, "ground_state": {"method": "r²SCAN", "program": "dft", "energy_above_hull_meV_per_atom": 0, "magnetic_order": "none"}, "notes_on_the_results": {"notes": ["Two bands meet at the valence top."]}, "run_times": {"this_property": ["r²SCAN single point with band energies, 6 runs (4 atoms, 108 k-points): from 4 s (bands at 1 k-point) to 13 s (bands at 320 k-points) on 4 vCPUs (AMD EPYC), summing to 47 s.", "BoltzTraP2, band interpolation and Boltzmann transport (4 atoms, 3 bands, 592 irreducible k-points): 9 s on 4 vCPUs (Intel Xeon).", "Together these used 3.7 vCPU-minutes."]}}